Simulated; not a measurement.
{"formula": "Mg2AsN3", "space_group": "Cmc2_1", "property": "Seebeck coefficient against doping and temperature", "of": {"carriers": "holes"}, "method": {"name": "Boltzmann equation at a constant relaxation time, on HSE06's bands with spin–orbit coupling, as our own script fitted them to its levels and r²SCAN's", "program": "The DFT code and BoltzTraP2 26.3.1"}, "notes": ["BoltzTraP2 interpolated the bands from 285 k-points that symmetry leaves distinct, and misses further points near the edges by about 3 meV.", "Each mass is that of one parabolic band with as many holes and the same conductivity or Seebeck coefficient.", "The values without an axis are for grains of all orientations side by side.", "While one sign of carrier conducts, the coefficient depends on how the relaxation time changes with energy, and not on its length. The second set of values has scattering in proportion to the density of states, which in doped crystals missed measurements by more, nearly always falling short, and sometimes had the wrong sign.", "Doping only moves the Fermi level in the static crystal's bands, which is crude at 10²¹ per cm³. Phonon drag and polarons are left out, and whether the crystal can be so doped or so heated isn't calculated.", "The remaining notes are on the crystal's structure and ground state.", "The gap in r²SCAN is typically 20 to 30% too narrow, by our tests."], "caution": "Some of these results are doubtful; see the notes after them.", "structure": {"cell": {"a": 9.93, "b": 5.745, "c": 5.036}, "sites": [["Mg", "8b", 0.1661, 0.163, 0], ["As", "4a", 0, 0.3334, 0.5005], ["N", "4a", 0, 0.3675, 0.8674], ["N", "8b", 0.1494, 0.1884, 0.4138]], "relaxed_in": "r²SCAN", "starting_structure": "a calculated one, made by putting other elements into a structure from the Materials Project or the Crystallography Open Database and relaxing it with the learned potential PET-OMat"}, "values": {"net_doping_per_cm3": [1e+18, 1e+19, 1e+20, 1e+21], "seebeck_coefficient_microvolt_per_K": {"300 K": [630, 432, 241, 99], "600 K": [741, 543, 347, 171], "900 K": [798, 600, 402, 212]}, "seebeck_coefficient_with_scattering_by_density_of_states_microvolt_per_K": {"300 K": [572, 374, 185, 41], "600 K": [662, 464, 268, 91], "900 K": [719, 521, 324, 136]}, "seebeck_coefficient_by_axis_microvolt_per_K": {"a": {"300 K": [623, 426, 233, 86], "600 K": [726, 527, 332, 157], "900 K": [784, 585, 388, 200]}, "b": {"300 K": [642, 444, 253, 110], "600 K": [760, 562, 367, 189], "900 K": [817, 619, 421, 230]}, "c": {"300 K": [629, 432, 241, 102], "600 K": [742, 544, 348, 172], "900 K": [798, 600, 402, 212]}}, "conductivity_over_relaxation_time_1e18_per_ohm_m_s": {"300 K": [0.022, 0.22, 2.1, 20], "600 K": [0.019, 0.19, 1.9, 18], "900 K": [0.016, 0.16, 1.6, 15]}, "conductivity_over_relaxation_time_by_axis_1e18_per_ohm_m_s": {"a": {"300 K": [0.019, 0.19, 1.8, 16], "600 K": [0.015, 0.15, 1.5, 13], "900 K": [0.012, 0.12, 1.2, 10]}, "b": {"300 K": [0.0095, 0.095, 0.96, 10], "600 K": [0.0097, 0.097, 0.97, 9.6], "900 K": [0.0087, 0.087, 0.87, 8.4]}, "c": {"300 K": [0.037, 0.37, 3.6, 35], "600 K": [0.033, 0.33, 3.3, 31], "900 K": [0.028, 0.28, 2.7, 25]}}, "fermi_level_below_the_valence_band_top_eV": {"300 K": [-0.12, -0.06, 0.0, 0.11], "600 K": [-0.31, -0.19, -0.07, 0.08], "900 K": [-0.53, -0.35, -0.17, 0.03]}, "conductivity_mass_in_electron_masses": {"300 K": [1.3, 1.3, 1.3, 1.4], "600 K": [1.5, 1.5, 1.5, 1.6], "900 K": [1.8, 1.8, 1.8, 1.9]}, "seebeck_mass_in_electron_masses": {"300 K": [2.9, 2.9, 2.9, 3.6], "600 K": [3.4, 3.4, 3.4, 3.7], "900 K": [3.5, 3.5, 3.5, 3.6]}, "highest_power_factor_over_relaxation_time_1e10_W_per_m_K2_s": {"300 K": 20, "600 K": 52, "900 K": 67}, "doping_at_that_power_factor_per_cm3": {"300 K": 1e+21, "600 K": 1e+21, "900 K": 1e+21}, "seebeck_coefficient_at_that_power_factor_microvolt_per_K": {"300 K": 99, "600 K": 171, "900 K": 212}, "with_a_coefficient_of_at_least_100_microvolt_per_K": {"highest_power_factor_over_relaxation_time_1e10_W_per_m_K2_s": {"300 K": 20}, "doping_at_that_power_factor_per_cm3": {"300 K": 1e+21}, "seebeck_coefficient_at_that_power_factor_microvolt_per_K": {"300 K": 100}}, "gap_of_these_bands_eV": 4.1}, "ground_state": {"method": "r²SCAN", "program": "dft", "energy_above_hull_meV_per_atom": 0, "magnetic_order": "none"}, "notes_on_the_results": {"notes": ["The bands are r²SCAN's, corrected by a fit to HSE06's own levels at 42 k-points. Near the edges the fit misses a point that is left out of it by about 2 meV, on average.", "The bands have a gap of 4.10 eV, against a gap of 3.26 eV in r²SCAN with spin–orbit coupling.", "Within 0.3 eV of their top, the valence bands have maxima at the zone-boundary point k = (0, 0, 0.5) (one valley, shared by 2 bands), at Γ (one valley, 0.12 eV lower), at a point near k = (1, 0, 0.28) (2 valleys, 0.17 eV lower) and at a point near k = (1, 0.31, 0) (2 valleys, 0.19 eV lower). Here k is in the reciprocal axes of the conventional cell. Valleys with a barrier of under 15 meV between them count as one.", "The highest power factor is sought among the dopings of 10¹⁷ to 10²¹ per cm³ that give the coefficient the carriers' own sign, and leave the Fermi level within 0.5 eV of the gap. At 300, 600 and 900 K it is still rising at one of those limits. At 300 K its coefficient is under 100 μV/K in size, so the carriers' own conduction of heat would leave a poor thermoelectric."], "on_the_method": {"known_error": "In our only tests with gaps over 1 eV in r²SCAN, on three oxides and TiCoSb, whose gaps reach 2.2 eV, it fell short of all 14 measured coefficients, typically by a third."}}, "run_times": {"this_property": ["r²SCAN+SOC single point with band energies, 7 runs (12 atoms, 72 k-points): from 11 s (bands at 12 k-points) to 31 s (bands at 76 k-points) on 16 vCPUs (AMD EPYC), summing to 2.1 min.", "Gaussian-process model of a hybrid's correction to the bands, 3 runs: 3 s each on 4 vCPUs (AMD EPYC), summing to 9 s.", "HSE06+SOC single point with band energies, 2 runs (12 atoms, 36 k-points, light settings): 1.9 min (bands at 12 k-points) and 2.1 min (bands at 18 k-points) on 16 vCPUs (AMD EPYC).", "BoltzTraP2, band interpolation and Boltzmann transport (12 atoms, 14 bands, 285 irreducible k-points): 7 s on 4 vCPUs (AMD EPYC).", "BoltzTraP2, band interpolation and search for valleys (12 atoms, 14 bands, 285 irreducible k-points): 3 s on 4 vCPUs (AMD EPYC).", "Together these used 1.7 vCPU-hours."]}}